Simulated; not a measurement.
{"formula": "TlSrAcBr6", "space_group": "P-31c", "property": "orbital make-up of the electronic states", "method": {"name": "r²SCAN+rVV10, with Löwdin's projections of the states", "program": "our DFT code", "known_error": "In our tests on 61 crystals, our DFT code and VASP agreed within 0.05 eV on a centre and 1 point on a share nine times in ten, but another choice of orbitals often changes a share by 10 to 60% of itself, and typically moves a centre by 0.1 eV, or by 0.3 for an early metal's d and 0.7 for a metal's p."}, "notes": ["Our DFT code projects the states on free atoms' orbitals, made orthogonal by Löwdin's method, and our own script averages over energy, so counts and shares are approximate.", "A shell's centre is the mean energy of the middle 80% of its filled states, over all its element's atoms, and its marks are the means around their 10% and 90% points. Its count includes its share of the bonds, so a formally empty shell has one too.", "Energies are from the valence-band top, and states are counted down to −12 eV, or −17 for Tl 6s, Tl 6p, Ac 6d and Br 4p. A shell may have gaps between its marks, so its centre is a mean and needn't be a level. Weight in a distant band can pull a mark far out, and the centre too.", "The shares of the highest filled and the lowest empty state are means over any states that are degenerate with them. Those within 0.3 eV can differ, since a flatter band nearby can outweigh that state.", "The rest of the states lies in shells that aren't named, such as most elements' outer s, or in no orbital, as between the atoms. Most metals' empty p shells aren't projected on, so their neighbours' counts and shares take in part of that weight.", "The empty d shell of Sr is projected on for the shares, and not for the counts.", "The d shells of Sr and Ac are wide enough to take in part of the neighbours' states, so their weight in the filled states can be too high.", "The f shell of Ac is empty in the free atom, so its count is mixed in from other states, and its weight in the filled states depends much on the projection.", "These states are calculated without spin–orbit coupling, which would split Br 4p and Tl 6p.", "The remaining notes are on the crystal's structure and ground state.", "Without spin–orbit coupling, the gap in r²SCAN+rVV10 of a halide of Tl or Pb is typically about 10% too narrow.", "With spin–orbit coupling a gap in r²SCAN+rVV10 is usually too narrow, so it needn't be nearer the real one than the gap without."], "structure": {"cell": {"a": 7.916, "c": 13.282}, "sites": [["Tl", "2b", 0, 0, 0], ["Sr", "2c", "1/3", "2/3", 0.25], ["Ac", "2d", "2/3", "1/3", 0.25], ["Br", "12i", -0.0001, 0.3602, 0.6244]], "relaxed_in": "r²SCAN+rVV10", "starting_structure": "a calculated one from the Alexandria database"}, "values": {"filled_shells": {"Tl 6s": {"electrons_per_atom": 2.0, "centre_eV": -3.22, "lower_mark_eV": -4.2, "upper_mark_eV": -0.4}, "Tl 6p": {"electrons_per_atom": 0.7, "centre_eV": null, "lower_mark_eV": null, "upper_mark_eV": -1.4}, "Ac 6d": {"electrons_per_atom": 1.6, "centre_eV": null, "lower_mark_eV": null, "upper_mark_eV": -1.3}, "Ac 5f": {"electrons_per_atom": 0.4, "centre_eV": -1.35, "lower_mark_eV": -2.2, "upper_mark_eV": -0.7}, "Br 4p": {"electrons_per_atom": 5.5, "centre_eV": -1.57, "lower_mark_eV": -2.4, "upper_mark_eV": -0.8}}, "shares_within_0.3_eV_of_the_valence_band_top_percent": {"Br 4p": 70, "Tl 6s": 25, "Ac 5f": 1, "Ac 6d": 1, "Sr 4d": 1, "the rest": 2}, "shares_within_0.3_eV_of_the_conduction_band_bottom_percent": {"Ac 6d": 40, "Tl 6p": 36, "Sr 4d": 9, "Br 4p": 4, "Ac 5f": 1, "the rest": 9}, "shares_of_the_highest_filled_state_percent": {"Br 4p": 72, "Tl 6s": 26, "Ac 5f": 1, "the rest": 1}, "shares_of_the_lowest_empty_state_percent": {"Tl 6p": 56, "Ac 6d": 13, "Br 4p": 3, "the rest": 28}}, "ground_state": {"method": "r²SCAN+rVV10", "program": "our DFT code", "energy_above_hull_meV_per_atom": 107, "magnetic_order": "none"}, "notes_on_the_results": {"notes": ["Part of Tl 6p lies far down, among the s bands, which pull its lower mark down to −14.0 eV, and can pull its centre too, which comes out at −4.04 eV, so neither is given as a value.", "Part of Ac 6d lies far down, among the s bands, which pull its lower mark down to −13.7 eV, and can pull its centre too, which comes out at −3.72 eV, so neither is given as a value."]}, "run_times": {"this_property": ["Our DFT code, r²SCAN+rVV10 single point with density of states, 2 runs (18 atoms, 48 k-points, 320-point k-mesh for the density of states): 65 to 66 s each on 16 vCPUs (Intel Xeon).", "Of these, the runs added for the analysis of the shells (methods run: r²SCAN+rVV10) used 17 vCPU-minutes.", "Of these, the runs added for the analysis of the band edges (methods run: r²SCAN+rVV10) used 18 vCPU-minutes.", "A calculation may also rest on runs that weren't added for it."]}}